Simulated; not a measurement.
{"formula": "AgNpI6", "space_group": "C2/m", "property": "electric field gradients and quadrupole couplings", "method": {"name": "r²SCAN+rVV10", "program": "dft", "known_error": "In our tests on 74 crystals, none a known magnet or with a U, 83 quadrupole couplings lay typically 10% from the measured ones, but small ones can be far off, and in four salts with nearly degenerate d orbitals Fe's Mössbauer splittings were mostly 1.6 to 3 times too large."}, "notes": ["The gradients are for atoms at rest. Vzz is the tensor's principal value of largest size. A coupling is the size of eQVzz/h, for the isotope's tabulated quadrupole moment Q (Stone, IAEA, INDC(NDS)-0833, 2021). A site's number counts its element's sites in the structure's order.", "Spin–orbit coupling is left out, which can move the gradients at and beside Np and I. In our tests it moved some heavy elements' by next to nothing, and Bi's in Bi₂Se₃ by over half.", "The gradients are those of the magnetic state, whose order, uneven filling of the orbitals or slight distortion can give a site a gradient or an asymmetry that the structure's symmetry forbids. Where it makes a site's atoms differ, the largest is given. An NQR line leaves out the hyperfine field of that order, which would split it.", "The remaining notes are on the crystal's structure and ground state.", "A partly filled 5f shell has several states in r²SCAN, and a calculation can end in one that is up to 0.1 eV per atom above the lowest, with another gap and another ranking of the magnetic orders.", "The ground state's moments on neptunium are the spins alone, without the orbital moments that spin–orbit coupling brings. The real moments on neptunium, and their order, may be quite different, or they may vanish.", "r²SCAN puts the filled 5f levels of neptunium too high and the empty ones too low, which can close a gap.", "Without a U, r²SCAN+rVV10 can turn an insulating oxide or halide with moments into a metal.", "r²SCAN+rVV10 can give a metal moments that are too large, or that the real one lacks, and can choose the wrong order."], "caution": "Some of these results are doubtful; see the notes after them.", "structure": {"cell": {"a": 7.426, "b": 12.38, "c": 7.475, "beta": 113.33}, "sites": [["Ag", "2a", 0, 0, 0], ["Np", "2d", 0, 0.5, 0.5], ["I", "4i", 0.2669, 0, 0.7369], ["I", "8j", 0.2316, 0.1689, 0.2383]], "relaxed_in": "r²SCAN+rVV10", "starting_structure": "a calculated one from the Alexandria database"}, "values": {"sites": {"Ag": {"Vzz_1e21_V_per_m2": -0.56, "asymmetry": 0.53}, "Np": {"Vzz_1e21_V_per_m2": null}, "I1": {"Vzz_1e21_V_per_m2": 20.8, "asymmetry": 0.43, "Vzz_axis": "towards a neighbouring Np", "isotope": "127I", "quadrupole_coupling_size_MHz": 347, "highest_NQR_line_MHz": 101}, "I2": {"Vzz_1e21_V_per_m2": 37.6, "asymmetry": 0.77, "Vzz_axis": "towards a neighbouring Ag", "isotope": "127I", "quadrupole_coupling_size_MHz": 625, "highest_NQR_line_MHz": 172}}}, "ground_state": {"method": "r²SCAN+rVV10", "program": "dft", "energy_above_hull_meV_per_atom": 37, "magnetic_order": "antiferromagnetic"}, "notes_on_the_results": {"notes": ["In 10²¹ V/m², Vzz comes out as +7.28 (asymmetry 0.78) at Np. That isn't given as a value, since the f shell may be partly filled, and this calculation can't be relied on for which of its orbitals are filled.", "By Löwdin's projections, I1's p orbital along the axis of Vzz holds 1.63 electrons, and the two across it 1.80 each on average; I2's p orbital along the axis of Vzz holds 1.61 electrons, and the two across it 1.78 each on average. These counts move charge from anions to cations, so they compare only between sites with like neighbours, and to about 0.03 electron. In our tests an imbalance of under 0.2 electron followed the gradient poorly.", "At Ag, a coarser mesh of k-points may change the gradient by up to a quarter, or by 0.04 × 10²¹ V/m² where it is small.", "The remaining notes are on the crystal's structure and ground state.", "Spin–orbit coupling takes the ground state's density of states at the Fermi level from 0.25 to 0.35 per eV per atom."]}, "run_times": {"this_property": ["r²SCAN+rVV10 single point with electric field gradients, 2 runs (16 atoms, spin-polarised): 9.4 min (144 k-points) and 22 min (315 k-points) on 32 vCPUs (Intel Xeon).", "r²SCAN+rVV10 single point (16 atoms, 144 k-points, spin-polarised): 12 min on 32 vCPUs (Intel Xeon).", "Together these used 23 vCPU-hours."]}}